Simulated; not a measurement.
{"formula": "La2Co2Zn3", "space_group": "C2/m", "property": "magnetic moments under pressure", "method": {"name": "r²SCAN, from cells of slightly less and more volume with the shape and atoms relaxed, at 0 K", "program": "dft", "known_error": "In our tests of r²SCAN on three strongly magnetic metals, the net moment's fall with pressure was within 12% of the measured one in two of them, but three times too small in YFe₂, and in 29 crystals whose d ln m/d ln V was 1 or more, another meta-GGA found no magnetic order in half, and typically differed by a factor of two in the rest."}, "notes": ["The remaining notes are on the crystal's structure and ground state.", "r²SCAN puts the magnetic metals Cr, Fe and Co too low in energy beside many of their compounds, so one that has been made can seem unstable, most of all where that element is among its competing phases.", "r²SCAN can give a metal moments that are too large, or that the real one lacks, and can choose the wrong order."], "structure": {"cell": {"a": 9.904, "b": 4.511, "c": 6.475, "beta": 111.96}, "sites": [["La", "4i", 0.3789, 0, 0.6452], ["Co", "4i", 0.0783, 0, 0.6843], ["Zn", "2a", 0, 0, 0], ["Zn", "4i", 0.2789, 0, 0.1024]], "relaxed_in": "r²SCAN", "starting_structure": "a calculated one from the Alexandria database"}, "values": {"log_moment_slope_with_log_volume": 1.45, "hydrostatic_bulk_modulus_GPa": 64.8}, "ground_state": {"method": "r²SCAN", "program": "dft", "energy_above_hull_meV_per_atom": 150, "magnetic_order": "antiferromagnetic"}, "notes_on_the_results": {"notes": ["With 2% less and more volume (steps of 0.02 in ln V), and the shape and atoms relaxed, in the same magnetic order, the pressure changes by +1.35 and −1.24 GPa, which is a bulk modulus of 64.8 GPa. Each 1% of volume changes a by 0.49%, b by 0.34% and c by 0.22%, and the angles too.", "The integral of the spin density's size, which is 0.60 μB per atom, changes by −2.97% when squeezed and by +2.84% when stretched, so d ln m/d ln V is 1.45."]}, "run_times": {"this_property": ["r²SCAN relaxation in a fixed cell, 9 runs (14 atoms, 400 k-points, spin-polarised): from 48 s (3 steps) to 2.2 min (4 steps) on 16 vCPUs, summing to 12 min."]}}